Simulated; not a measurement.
{"formula": "LaCoNi2", "space_group": "R3m", "property": "optical response and colour of a metal", "method": {"name": "r²SCAN", "program": "dft", "known_error": "In our tests on 21 metals, its reflectance near 633 nm missed the measured one by 4 percentage points in the median, but by 19 to 28 in copper, TiN and AuAl₂, and in an earlier test by 38 in VN."}, "notes": ["The spectrum is that of independent particles, without local fields or spin–orbit coupling. The free electrons' damping isn't calculated, but taken as 0.1 eV. The transitions between bands are smeared by 0.1 eV, and their lifetimes, which would smooth peaks and dips, are left out.", "A reflectance is a flat surface's at normal incidence, and the colour is that of its mirror reflection in daylight. They and ε are means over polarisations. The film is free-standing and has that mean ε, and the sunlight is AM1.5G. The sphere is far smaller than the wavelength, and a value for a range is a mean over photon energy.", "These are the figures of the magnetic order that is given, and can change much with that order. The plasma energy and colour can be far off if the moments are false. r²SCAN misplaces the f levels of La, so the transitions from or to them are unreliable.", "The lowest plasmon is taken as the first energy at which ε₁ rises through zero with an ε₂ under 2, or under 5 if that zero is sharp. The strongest peak of energy loss can lie far higher. Over 8 eV ε₁ often grazes zero, so the plasmon can be many eV wide, and another zero could have counted. Its energy hasn't been tested against measurement.", "The remaining notes are on the crystal's structure and ground state.", "r²SCAN puts the magnetic metals Cr, Fe and Co too low in energy beside many of their compounds, so one that has been made can seem unstable, most of all where that element is among its competing phases.", "r²SCAN can give a metal moments that are too large, or that the real one lacks, and can choose the wrong order."], "caution": "The crystal's structure or ground state is in some doubt; see the notes after the results.", "structure": {"cell": {"a": 4.084, "c": 14.601}, "sites": [["La", "3a", 0, 0, 0], ["Co", "3a", 0, 0, 0.1842], ["Ni", "3a", 0, 0, 0.5055], ["Ni", "3a", 0, 0, 0.8112]], "relaxed_in": "r²SCAN", "starting_structure": "a calculated one from the Alexandria database"}, "values": {"unscreened_plasma_energy_of_free_electrons_eV": 3.49, "least_unscreened_plasma_energy_over_polarisations_eV": 2.17, "polarisation_of_plasmon_and_onset": "across c", "lowest_plasmon_eV": 9.01, "interband_onset_eV": null, "reflectance_percent": {"450 nm": 54, "550 nm": 56, "633 nm": 57, "650 nm": 58}, "permittivity_at_633_nm": {"ε1": -1.1, "ε2": 19}, "interband_ε2": {"0.5 eV": 66, "0.75 eV": 60, "1 eV": 43, "1.25 eV": 26, "1.5 eV": 25, "2 eV": 19, "3 eV": 14, "5 eV": 6.1}, "plasmonic_quality_−ε1/ε2_at_633_nm": 0.06, "colour_CIELAB": {"L*": 80, "a*": 1, "b*": 2, "C*": 3}, "sunlight_absorbed_by_an_opaque_piece_percent": 39, "daylight_through_a_10_nm_film_percent": 25, "width_of_hyperbolic_range_eV": 0.0, "absorption_of_a_small_sphere_in_water_um2_per_um3": {"400 to 700 nm": 16, "700 to 1350 nm": 4.4}, "mean_interband_ε2_from_800_to_2500_nm": 43}, "ground_state": {"method": "r²SCAN", "program": "dft", "energy_above_hull_meV_per_atom": 96, "magnetic_order": "ferromagnetic", "kind_of_order_is_decided_in_this_method": false}, "notes_on_the_results": {"notes": ["The free electrons' plasma energy is 3.49 eV (4.0 across c and 2.2 along c). The plasmon is given for light polarised across c, where the crystal conducts best. With the transitions between bands, the lowest plasmon lies at 9.01 eV, where that polarisation's ε₁ rises through zero and ε₂, with the free electrons' part, is 1.9.", "For light polarised across c, the ε₂ of the transitions between bands is already over 1 at 0.3 eV, the lowest energy that is looked at, so no onset is given. A clear window, in which it stays under 1 just above the plasmon, is looked for only where the plasmon lies under 5 eV.", "At 633 nm, by axis, ε is −7.3 + 17i across c and 11 + 22i along c. Depending on the polarisation, it reflects 61% across c and 50% along c, a contrast of 11 points.", "The absorption of a small sphere of it in water has no strong, clear peak between 0.5 and 5 eV, but rises to 90 μm² per μm³ by 5 eV. The sphere's plasmon needs ε₁ near −3.5 and a small ε₂.", "From 0.3 eV, the lowest energy that is looked at, to 3.39 eV, ε₁ is negative for one polarisation and positive for another. But to count as hyperbolic it has to be larger in size than ε₂ in both, and no such range is 0.05 eV wide. Within that stretch it comes nearest at 1.24 eV, where ε is −21 + 31i across c and 17 + 18i along c.", "The remaining notes are on the crystal's structure and ground state.", "The magnetic order is undecided, since the lowest states are too close to rank with confidence."]}, "run_times": {"this_property": ["r²SCAN single point with independent-particle optics (4 atoms, 4,000 k-points, 83 bands, k·p interpolation between the k-points, spin-polarised): 2.2 min on 16 vCPUs (Intel Xeon)."]}}